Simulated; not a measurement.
{"formula": "Nb2FeGe2", "space_group": "C2/m", "property": "plasma frequency and Fermi velocity", "method": {"name": "r²SCAN", "program": "The DFT code and BoltzTraP2 26.3.1", "known_error": "In our tests on 28 metals, its plasma frequencies missed the measured ones by 13% in the median and were mostly too high, most of all in the magnets Fe and FeSn, at 1.7 and 2.6 times the measured."}, "notes": ["BoltzTraP2 interpolated the bands from 1472 irreducible k-points. The sums over the Fermi surface are at 300 K, without spin–orbit coupling. The plasma frequency is Drude's, unscreened. All electrons are taken to have one mean free path λ, which isn't calculated. Correlations that make electrons heavier are left out.", "These are the figures of the magnetic order that is given, and can change much with that order.", "The remaining notes are on the crystal's structure and ground state.", "r²SCAN puts the magnetic metals Cr, Fe and Co too low in energy beside many of their compounds, so one that has been made can seem unstable, most of all where that element is among its competing phases.", "r²SCAN can give a metal moments that are too large, or that the real one lacks, and can choose the wrong order."], "values": {"plasma_frequency_eV": 1.56, "rms_fermi_velocity_1e5_m_per_s": 1.95, "resistivity_times_mean_free_path_1e-16_ohm_m2": 43.4, "lowest_plasma_frequency_eV": 1.36, "highest_plasma_frequency_eV": 1.68, "resistivity_times_mean_free_path_along_best_axis_1e-16_ohm_m2": 38.8, "resistivity_times_mean_free_path_along_worst_axis_1e-16_ohm_m2": 51.7}, "structure": {"cell": {"a": 9.665, "b": 3.875, "c": 9.294, "beta": 117.63}, "sites": [["Nb", "4i", 0.0047, 0, 0.1739], ["Nb", "4i", 0.185, 0, 0.6017], ["Fe", "4i", 0.2868, 0, 0.1414], ["Ge", "4i", 0.3527, 0, 0.9266], ["Ge", "4i", 0.4705, 0, 0.6193]], "relaxed_in": "r²SCAN", "starting_structure": "a calculated one from the Alexandria database"}, "ground_state": {"method": "r²SCAN", "program": "dft", "energy_above_hull_meV_per_atom": 132, "magnetic_order": "antiferromagnetic"}, "notes_on_the_results": {"notes": ["The plasma frequency is 1.68 eV at 8° from the normal to the ab plane, 1.62 along b and 1.36 at 8° from a, with a root mean square of 1.56. On their own k-mesh, these sums have 0.38 states per eV and atom at the Fermi level.", "The resistivity times λ is 38.8 × 10⁻¹⁶ Ω m² at 8° from the normal to the ab plane, 41.6 along b and 51.7 at 8° from a, with a harmonic mean of 43.4."]}, "run_times": {"this_property": ["r²SCAN single point with band energies, 10 runs (20 atoms, 320 k-points, spin-polarised): from 51 s (bands at 69 k-points) to 2.3 min (bands at 320 k-points) on 16 vCPUs (AMD EPYC), summing to 18 min.", "BoltzTraP2, band interpolation and Boltzmann transport, 4 runs (20 atoms, 16 bands): from 4 s (69 irreducible k-points) to 12 s (1,472 irreducible k-points) on 4 vCPUs (Intel Xeon), summing to 26 s.", "Together these used 4.9 vCPU-hours."]}}